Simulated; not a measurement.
{"formula": "NaTlSiF6", "space_group": "P312", "property": "orbital make-up of the electronic states", "method": {"name": "r²SCAN, with Löwdin's projections of the states", "program": "our DFT code", "known_error": "In our tests on 61 crystals, our DFT code and VASP agreed within 0.05 eV on a centre and 1 point on a share nine times in ten, but another choice of orbitals often changes a share by 10 to 60% of itself, and typically moves a centre by 0.1 eV, or by 0.3 for an early metal's d and 0.7 for a metal's p."}, "notes": ["Our DFT code projects the states on free atoms' orbitals, made orthogonal by Löwdin's method, and our own script averages over energy, so counts and shares are approximate.", "A shell's centre is the mean energy of the middle 80% of its filled states, over all its element's atoms, and its marks are the means around their 10% and 90% points. Its count includes its share of the bonds, so a formally empty shell has one too.", "What a shell has below the lowest energy that is counted, as in the 2s bands of N, O and F, is left out, so its count can be short.", "Energies are from the valence-band top, and states are counted down to −12 eV, or −17 for Tl 6s. A shell may have gaps between its marks, so its centre is a mean and needn't be a level. Weight in a distant band can pull a mark far out, and the centre too.", "The shares of the highest filled and the lowest empty state are means over any states that are degenerate with them. Those within 0.3 eV can differ, since a flatter band nearby can outweigh that state.", "The rest of the states lies in shells that aren't named, such as most elements' outer s, or in no orbital, as between the atoms. Most metals' empty p shells aren't projected on, so their neighbours' counts and shares take in part of that weight.", "These states are calculated without spin–orbit coupling, which would split Tl 6p.", "The remaining notes are on the crystal's structure and ground state.", "Without spin–orbit coupling, the gap in r²SCAN of a halide of Tl or Pb is typically about 10% too narrow.", "With spin–orbit coupling a gap in r²SCAN is usually too narrow, so it needn't be nearer the real one than the gap without."], "values": {"filled_shells": {"Tl 6s": {"electrons_per_atom": 1.9, "centre_eV": -1.15, "lower_mark_eV": -4.1, "upper_mark_eV": -0.2}, "Tl 6p": {"electrons_per_atom": 0.3, "centre_eV": -3.25, "lower_mark_eV": -5.5, "upper_mark_eV": -2.0}, "Si 3p": {"electrons_per_atom": 0.6, "centre_eV": -4.99, "lower_mark_eV": -5.2, "upper_mark_eV": -3.8}, "F 2p": {"electrons_per_atom": 5.7, "centre_eV": -2.88, "lower_mark_eV": -5.3, "upper_mark_eV": -1.3}}, "shares_within_0.3_eV_of_the_valence_band_top_percent": {"Tl 6s": 60, "F 2p": 38, "Si 3p": 1, "the rest": 2}, "shares_within_0.3_eV_of_the_conduction_band_bottom_percent": {"Tl 6p": 80, "F 2p": 4, "Si 3p": 1, "the rest": 14}, "shares_of_the_highest_filled_state_percent": {"Tl 6s": 59, "F 2p": 39, "the rest": 1}, "shares_of_the_lowest_empty_state_percent": {"Tl 6p": 80, "F 2p": 4, "the rest": 16}}, "structure": {"cell": {"a": 5.492, "c": 5.633}, "sites": [["Na", "1a", 0, 0, 0], ["Tl", "1d", "1/3", "2/3", 0.5], ["Si", "1e", "2/3", "1/3", 0], ["F", "6l", 0.4097, 0.084, 0.8268]], "relaxed_in": "r²SCAN", "starting_structure": "a calculated one from the Alexandria database"}, "ground_state": {"method": "r²SCAN", "program": "our DFT code", "energy_above_hull_meV_per_atom": 29, "magnetic_order": "none"}, "run_times": {"this_property": ["Our DFT code, r²SCAN single point with density of states (9 atoms, 180 k-points, 1,440-point k-mesh for the density of states): 19 s on 16 vCPUs (Intel Xeon)."]}}